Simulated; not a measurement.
{"formula": "CdSn2As2", "space_group": "R-3m", "property": "surface energy and work function", "of": {"face": "(0 1 -1 2)", "termination": "Sn, with As at 0.74 Å beneath it as cut"}, "method": {"name": "r²SCAN+rVV10 on a slab", "program": "dft", "known_error": "In our r²SCAN tests, work functions were 0.2 eV too low on average and up to 0.7 (37 faces of 16 crystals), and five elements' mean surface energies within 21% of measurement; compounds' are untested."}, "notes": ["The surface stress is rough: in our test on one face of a metal, it went from 0.8 to 1.9 N/m with the mesh and the thickness.", "The cut breaks 5.6 Cd–As (2.89 Å), 5.6 Sn–As (2.75 Å) and 5.6 Sn–Sn (3.23 Å) bonds per nm², for the two new faces together.", "The slab is bare and stoichiometric. A learned potential (PET-OMat) chose its cut and starting positions, from which r²SCAN+rVV10 relaxed it. A reconstruction may have been missed, and no other thickness was tried.", "The values leave out spin–orbit coupling."], "values": {"surface_energy_J_per_m2": 0.62, "work_function_eV": 4.26, "tensile_surface_stress_averaged_over_directions_N_per_m": 0.5, "outer_atoms_move_out_from_slab_middle_A": {"Sn": -0.17}}, "structure": {"cell": {"a": 4.035, "c": 25.78}, "sites": [["Cd", "3a", 0, 0, 0], ["Sn", "6c", 0, 0, 0.2102], ["As", "6c", 0, 0, 0.3999]], "relaxed_in": "r²SCAN+rVV10", "starting_structure": "a calculated one from the Alexandria database", "slab": {"atoms": 25, "thickness_A": 16.9, "surface_cell": {"a": 4.04, "b": 8.9, "gamma": 90.0}}}, "ground_state": {"method": "r²SCAN+rVV10", "program": "dft", "energy_above_hull_meV_per_atom": 40, "magnetic_order": "none"}, "run_times": {"this_property": ["The learned potential PET-OMat, first guess at the structure, which DFT may not use (5 atoms): 9 s on 4 vCPUs (Intel Xeon).", "The learned potential PET-OMat, screening and relaxations of candidate slabs, 3 runs (at most 112 atoms): from 48 s (1 face) to 3.0 min (14 faces) on 16 vCPUs, summing to 5.2 min.", "r²SCAN+rVV10 relaxation in a fixed cell (10 atoms, 81 k-points, cell with vacuum, 5 steps): 13 s on 4 vCPUs (AMD EPYC 9R45).", "r²SCAN+rVV10 relaxation in a fixed cell, 3 runs (cell with vacuum, 7 steps): from 55 s (25 atoms, 45 k-points) to 2.5 min (50 atoms, 25 k-points) on 16 vCPUs (AMD EPYC), summing to 5.5 min.", "r²SCAN+rVV10 single point, 3 runs: from 11 s (10 atoms, 196 k-points, cell with vacuum) to 95 s (5 atoms, 1,960 k-points) on 4 vCPUs, summing to 2.4 min.", "r²SCAN+rVV10 single point, 5 runs: from 20 s (5 atoms, 1,862 k-points) to 2.7 min (50 atoms, 49 k-points, cell with vacuum) on 16 vCPUs (AMD EPYC), summing to 6.2 min.", "Together these used 4.7 vCPU-hours.", "These runs were for 4 cuts of its faces together."]}}